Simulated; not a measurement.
{"formula": "RhZn", "space_group": "Pm-3m", "property": "orbital make-up of the electronic states", "method": {"name": "r²SCAN, with Löwdin's projections of the states", "program": "our DFT code", "known_error": "In our tests on 61 crystals, our DFT code and VASP agreed within 0.05 eV on a centre and 1 point on a share nine times in ten, but another choice of orbitals often changes a share by 10 to 60% of itself, and typically moves a centre by 0.1 eV, or by 0.3 for an early metal's d and 0.7 for a metal's p."}, "notes": ["Our DFT code projects the states on free atoms' orbitals, made orthogonal by Löwdin's method, and our own script averages over energy, so counts and shares are approximate.", "A shell's centre is the mean energy of the middle 80% of its filled states, over all its element's atoms, and its marks are the means around their 10% and 90% points. Its count includes its share of the bonds, so a formally empty shell has one too.", "In our tests against measurement (in arXiv:1505.05245 and arXiv:2007.11150), r²SCAN put the d states of Zn and Cd 1.6 to 3.2 eV too high.", "Energies are from the Fermi level, and states are counted down to −12 eV, or −17 for Zn 3d. A shell may have gaps between its marks, so its centre is a mean and needn't be a level. Weight in a distant band can pull a mark far out, and the centre too.", "Densities of states are of both spins, and are converged to about 5%, except beside narrow peaks and in dips. Those at the Fermi level are averaged over about 0.1 eV, so beside a steep edge they take in its tail.", "The rest of the states lies in shells that aren't named, such as most elements' outer s, or in no orbital, as between the atoms. Most metals' empty p shells aren't projected on, so their neighbours' counts and shares take in part of that weight."], "structure": {"cell": {"a": 2.985}, "sites": [["Rh", "1a", 0, 0, 0], ["Zn", "1b", 0.5, 0.5, 0.5]], "relaxed_in": "r²SCAN", "starting_structure": "a calculated one from the Materials Project"}, "values": {"filled_shells": {"Rh 4d": {"electrons_per_atom": 8.7, "centre_eV": -1.9, "lower_mark_eV": -4.7, "upper_mark_eV": -0.4}, "Zn 3d": {"electrons_per_atom": 10.0, "centre_eV": -6.68, "lower_mark_eV": -7.1, "upper_mark_eV": -5.7}}, "states_at_the_fermi_level_per_eV_per_atom": 0.47, "mean_states_per_eV_per_atom_in_ranges_from_the_fermi_level": {"−1.5 to 0 eV": 1.36, "−0.3 to 0 eV": 0.96, "0 to 0.3 eV": 0.41, "0 to 1.5 eV": 0.25}, "shares_at_the_fermi_level_percent": {"Rh 4d": 74, "Zn 3d": 2, "the rest": 23}, "states_at_the_fermi_level_per_eV_per_atom_of_its_element": {"Rh 4d": 0.69, "Zn 3d": 0.023}}, "ground_state": {"method": "r²SCAN", "program": "our DFT code", "energy_above_hull_meV_per_atom": 0, "magnetic_order": "none"}, "notes_on_the_results": {"notes": ["Within 1.5 eV of the Fermi level the density of states, per eV and atom and averaged over about 0.1 eV, is highest (2.05) at −0.55 eV. It stays above half of that from −1.78 to −0.18 eV. Within 1.5 eV of the Fermi level it is lowest (0.13) at +1.05 eV."]}, "run_times": {"this_property": ["Our DFT code, r²SCAN single point with density of states (2 atoms, 12×12×12 k-mesh, 22×22×22 k-mesh for the density of states): 3 s on 4 vCPUs (AMD EPYC)."]}}